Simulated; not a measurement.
{"formula": "Rb2MoAs2O9", "space_group": "P-1", "property": "infrared spectrum", "method": {"name": "r²SCAN, from the harmonic vibrations at Γ and the Born charges", "program": "dft", "known_error": "In our tests of r²SCAN on 200 measured infrared and Raman lines of 41 crystals, half of the frequencies were within 1.6% and nine in ten within 7%, soft ones worst, but no intensity was compared with a measurement."}, "notes": ["By symmetry, the optical modes are 42Ag, seen in Raman spectra alone; and 39Au, seen in infrared spectra alone.", "Only a few kinds of bond are examined in naming a mode's motion, so it may also stretch others.", "The lines are at their harmonic, transverse frequencies. Stability away from Γ wasn't calculated. Intensities are areas, averaged over directions and for a mole of the formula as it's written. A relative one has the largest as 100, and is null where symmetry forbids the line. Only the main shares of the kinetic energy are given.", "The remaining notes are on the crystal's structure and ground state.", "In a wide-gap oxide of Ti, V, Nb, Ta, Mo or W, the gap in r²SCAN is typically 0 to 15% below the measured edge of absorption, by our tests."], "caution": "Some of these results are doubtful; see the notes after them.", "values": {"infrared_active_lines": 39, "strongest_line_cm-1": 766, "its_intensity_km_per_mol": 1814, "total_intensity_km_per_mol": 8606, "highest_polar_longitudinal_frequency_cm-1": 979, "lines": [{"frequency_cm-1": 40, "symmetry": "Ag", "relative_intensity": null, "raman_active": true, "kinetic_energy": "Rb 75%, O 16%"}, {"frequency_cm-1": 50, "symmetry": "Au", "relative_intensity": 0, "raman_active": false, "kinetic_energy": "Rb 80%"}, {"frequency_cm-1": 52, "symmetry": "Ag", "relative_intensity": null, "raman_active": true, "kinetic_energy": "Rb 44%, O 33%"}, {"frequency_cm-1": 58, "symmetry": "Ag", "relative_intensity": null, "raman_active": true, "kinetic_energy": "Rb 67%, O 17%"}, {"frequency_cm-1": 62, "symmetry": "Au", "relative_intensity": 0, "raman_active": false, "kinetic_energy": "Rb 91%"}, {"frequency_cm-1": 64, "symmetry": "Ag", "relative_intensity": null, "raman_active": true, "kinetic_energy": "Rb 57%, O 18%"}, {"frequency_cm-1": 68, "symmetry": "Ag", "relative_intensity": null, "raman_active": true, "kinetic_energy": "Rb 69%"}, {"frequency_cm-1": 68, "symmetry": "Au", "relative_intensity": 2, "raman_active": false, "kinetic_energy": "Rb 69%"}, {"frequency_cm-1": 70, "symmetry": "Ag", "relative_intensity": null, "raman_active": true, "kinetic_energy": "Rb 91%"}, {"frequency_cm-1": 72, "symmetry": "Au", "relative_intensity": 0, "raman_active": false, "kinetic_energy": "Rb 87%"}, {"frequency_cm-1": 76, "symmetry": "Ag", "relative_intensity": null, "raman_active": true, "kinetic_energy": "Rb 67%, O 17%"}, {"frequency_cm-1": 82, "symmetry": "Au", "relative_intensity": 1, "raman_active": false, "kinetic_energy": "O 47%, Rb 34%"}, {"frequency_cm-1": 88, "symmetry": "Ag", "relative_intensity": null, "raman_active": true, "kinetic_energy": "As 44%, O 39%"}, {"frequency_cm-1": 95, "symmetry": "Au", "relative_intensity": 0, "raman_active": false, "kinetic_energy": "Rb 70%, O 22%"}, {"frequency_cm-1": 99, "symmetry": "Ag", "relative_intensity": null, "raman_active": true, "kinetic_energy": "O 43%, As 32%, Rb 19%"}, {"frequency_cm-1": 105, "symmetry": "Ag", "relative_intensity": null, "raman_active": true, "kinetic_energy": "Rb 39%, O 38%"}, {"frequency_cm-1": 108, "symmetry": "Au", "relative_intensity": 4, "raman_active": false, "kinetic_energy": "Rb 44%, O 32%, As 16%"}, {"frequency_cm-1": 111, "symmetry": "Ag", "relative_intensity": null, "raman_active": true, "kinetic_energy": "O 33%, Rb 23%, As 22%"}, {"frequency_cm-1": 121, "symmetry": "Ag", "relative_intensity": null, "raman_active": true, "kinetic_energy": "O 59%, Rb 24%"}, {"frequency_cm-1": 122, "symmetry": "Au", "relative_intensity": 1, "raman_active": false, "kinetic_energy": "O 55%, As 33%"}, {"frequency_cm-1": 133, "symmetry": "Au", "relative_intensity": 0, "raman_active": false, "kinetic_energy": "O 69%, As 16%"}, {"frequency_cm-1": 139, "symmetry": "Ag", "relative_intensity": null, "raman_active": true, "kinetic_energy": "O 52%, As 31%, Mo 16%"}, {"frequency_cm-1": 142, "symmetry": "Au", "relative_intensity": 2, "raman_active": false, "kinetic_energy": "O 60%, As 19%"}, {"frequency_cm-1": 153, "symmetry": "Au", "relative_intensity": 11, "raman_active": false, "kinetic_energy": "O 65%, Mo 24%"}, {"frequency_cm-1": 157, "symmetry": "Ag", "relative_intensity": null, "raman_active": true, "kinetic_energy": "O 71%, As 19%"}, {"frequency_cm-1": 167, "symmetry": "Au", "relative_intensity": 5, "raman_active": false, "kinetic_energy": "O 72%, Mo 15%"}, {"frequency_cm-1": 170, "symmetry": "Ag", "relative_intensity": null, "raman_active": true, "kinetic_energy": "O 56%, Mo 24%, As 19%"}, {"frequency_cm-1": 177, "symmetry": "Ag", "relative_intensity": null, "raman_active": true, "kinetic_energy": "O 65%, As 19%"}, {"frequency_cm-1": 178, "symmetry": "Au", "relative_intensity": 2, "raman_active": false, "kinetic_energy": "O 74%, As 18%"}, {"frequency_cm-1": 180, "symmetry": "Ag", "relative_intensity": null, "raman_active": true, "kinetic_energy": "O 68%, As 15%"}, {"frequency_cm-1": 193, "symmetry": "Ag", "relative_intensity": null, "raman_active": true, "kinetic_energy": "O 77%, As 18%"}, {"frequency_cm-1": 195, "symmetry": "Au", "relative_intensity": 2, "raman_active": false, "kinetic_energy": "O 73%, As 20%"}, {"frequency_cm-1": 206, "symmetry": "Au", "relative_intensity": 1, "raman_active": false, "kinetic_energy": "O 50%, Mo 24%, As 24%"}, {"frequency_cm-1": 208, "symmetry": "Ag", "relative_intensity": null, "raman_active": true, "kinetic_energy": "O 65%, As 23%"}, {"frequency_cm-1": 227, "symmetry": "Ag", "relative_intensity": null, "raman_active": true, "kinetic_energy": "O 92%"}, {"frequency_cm-1": 234, "symmetry": "Au", "relative_intensity": 44, "raman_active": false, "kinetic_energy": "O 77%, As 16%"}, {"frequency_cm-1": 238, "symmetry": "Ag", "relative_intensity": null, "raman_active": true, "kinetic_energy": "O 86%"}, {"frequency_cm-1": 247, "symmetry": "Au", "relative_intensity": 3, "raman_active": false, "kinetic_energy": "O 79%, As 18%"}, {"frequency_cm-1": 263, "symmetry": "Au", "relative_intensity": 9, "raman_active": false, "kinetic_energy": "O 73%"}, {"frequency_cm-1": 277, "symmetry": "Au", "relative_intensity": 0, "raman_active": false, "kinetic_energy": "O 86%"}, {"frequency_cm-1": 277, "symmetry": "Ag", "relative_intensity": null, "raman_active": true, "kinetic_energy": "O 64%, As 31%"}, {"frequency_cm-1": 306, "symmetry": "Au", "relative_intensity": 23, "raman_active": false, "kinetic_energy": "O 88%"}, {"frequency_cm-1": 310, "symmetry": "Ag", "relative_intensity": null, "raman_active": true, "kinetic_energy": "O 80%"}, {"frequency_cm-1": 316, "symmetry": "Au", "relative_intensity": 7, "raman_active": false, "kinetic_energy": "O 64%, As 24%"}, {"frequency_cm-1": 342, "symmetry": "Ag", "relative_intensity": null, "raman_active": true, "kinetic_energy": "O 81%, As 17%"}, {"frequency_cm-1": 348, "symmetry": "Au", "relative_intensity": 2, "raman_active": false, "kinetic_energy": "O 83%"}, {"frequency_cm-1": 367, "symmetry": "Ag", "relative_intensity": null, "raman_active": true, "kinetic_energy": "O 71%, As 18%"}, {"frequency_cm-1": 369, "symmetry": "Au", "relative_intensity": 2, "raman_active": false, "kinetic_energy": "O 69%, As 26%"}, {"frequency_cm-1": 374, "symmetry": "Au", "relative_intensity": 1, "raman_active": false, "kinetic_energy": "O 75%, As 24%"}, {"frequency_cm-1": 381, "symmetry": "Ag", "relative_intensity": null, "raman_active": true, "kinetic_energy": "O 77%"}, {"frequency_cm-1": 382, "symmetry": "Ag", "relative_intensity": null, "raman_active": true, "kinetic_energy": "O 80%, As 18%"}, {"frequency_cm-1": 391, "symmetry": "Au", "relative_intensity": 4, "raman_active": false, "kinetic_energy": "O 78%, Mo 17%"}, {"frequency_cm-1": 401, "symmetry": "Ag", "relative_intensity": null, "raman_active": true, "kinetic_energy": "O 80%"}, {"frequency_cm-1": 409, "symmetry": "Au", "relative_intensity": 5, "raman_active": false, "kinetic_energy": "O 92%"}, {"frequency_cm-1": 413, "symmetry": "Au", "relative_intensity": 10, "raman_active": false, "kinetic_energy": "O 89%"}, {"frequency_cm-1": 416, "symmetry": "Ag", "relative_intensity": null, "raman_active": true, "kinetic_energy": "O 94%"}, {"frequency_cm-1": 434, "symmetry": "Ag", "relative_intensity": null, "raman_active": true, "kinetic_energy": "O 88%"}, {"frequency_cm-1": 489, "symmetry": "Ag", "relative_intensity": null, "raman_active": true, "kinetic_energy": "O 79%"}, {"frequency_cm-1": 491, "symmetry": "Au", "relative_intensity": 31, "raman_active": false, "kinetic_energy": "O 80%", "motion": "stretches Mo–O"}, {"frequency_cm-1": 514, "symmetry": "Ag", "relative_intensity": null, "raman_active": true, "kinetic_energy": "O 87%"}, {"frequency_cm-1": 515, "symmetry": "Au", "relative_intensity": 10, "raman_active": false, "kinetic_energy": "O 86%"}, {"frequency_cm-1": 569, "symmetry": "Au", "relative_intensity": 11, "raman_active": false, "kinetic_energy": "O 77%, As 21%"}, {"frequency_cm-1": 572, "symmetry": "Ag", "relative_intensity": null, "raman_active": true, "kinetic_energy": "O 78%, As 21%"}, {"frequency_cm-1": 709, "symmetry": "Ag", "relative_intensity": null, "raman_active": true, "kinetic_energy": "O 88%", "motion": "stretches As–O"}, {"frequency_cm-1": 714, "symmetry": "Au", "relative_intensity": 91, "raman_active": false, "kinetic_energy": "O 89%", "motion": "stretches As–O"}, {"frequency_cm-1": 759, "symmetry": "Ag", "relative_intensity": null, "raman_active": true, "kinetic_energy": "O 83%, As 16%", "motion": "stretches As–O"}, {"frequency_cm-1": 766, "symmetry": "Au", "relative_intensity": 100, "raman_active": false, "kinetic_energy": "O 83%, As 17%", "motion": "stretches As–O"}, {"frequency_cm-1": 773, "symmetry": "Ag", "relative_intensity": null, "raman_active": true, "kinetic_energy": "O 84%, As 16%", "motion": "stretches As–O"}, {"frequency_cm-1": 814, "symmetry": "Au", "relative_intensity": 5, "raman_active": false, "kinetic_energy": "O 89%", "motion": "stretches As–O"}, {"frequency_cm-1": 846, "symmetry": "Au", "relative_intensity": 6, "raman_active": false, "kinetic_energy": "O 94%", "motion": "stretches As–O"}, {"frequency_cm-1": 849, "symmetry": "Ag", "relative_intensity": null, "raman_active": true, "kinetic_energy": "O 93%", "motion": "stretches As–O"}, {"frequency_cm-1": 858, "symmetry": "Ag", "relative_intensity": null, "raman_active": true, "kinetic_energy": "O 91%", "motion": "stretches As–O"}, {"frequency_cm-1": 861, "symmetry": "Au", "relative_intensity": 14, "raman_active": false, "kinetic_energy": "O 88%", "motion": "stretches As–O"}, {"frequency_cm-1": 904, "symmetry": "Au", "relative_intensity": 24, "raman_active": false, "kinetic_energy": "O 84%", "motion": "stretches Mo–O"}, {"frequency_cm-1": 909, "symmetry": "Ag", "relative_intensity": null, "raman_active": true, "kinetic_energy": "O 83%", "motion": "stretches Mo–O"}, {"frequency_cm-1": 919, "symmetry": "Ag", "relative_intensity": null, "raman_active": true, "kinetic_energy": "O 84%", "motion": "stretches As–O"}, {"frequency_cm-1": 919, "symmetry": "Au", "relative_intensity": 8, "raman_active": false, "kinetic_energy": "O 81%, As 17%", "motion": "stretches As–O"}, {"frequency_cm-1": 928, "symmetry": "Au", "relative_intensity": 25, "raman_active": false, "kinetic_energy": "O 81%, As 17%", "motion": "stretches As–O"}, {"frequency_cm-1": 931, "symmetry": "Ag", "relative_intensity": null, "raman_active": true, "kinetic_energy": "O 82%", "motion": "stretches As–O"}, {"frequency_cm-1": 967, "symmetry": "Ag", "relative_intensity": null, "raman_active": true, "kinetic_energy": "O 87%", "motion": "stretches Mo–O"}, {"frequency_cm-1": 969, "symmetry": "Au", "relative_intensity": 5, "raman_active": false, "kinetic_energy": "O 89%", "motion": "stretches Mo–O"}]}, "structure": {"cell": {"a": 7.638, "b": 7.589, "c": 9.003, "alpha": 70.05, "beta": 76.91, "gamma": 88.49}, "sites": [["Rb", "2i", 0.0723, 0.2618, 0.1588], ["Rb", "2i", 0.1888, 0.3249, 0.6252], ["Mo", "2i", 0.4286, 0.7295, 0.7511], ["As", "2i", 0.314, 0.8506, 0.4028], ["As", "2i", 0.329, 0.6694, 0.1383], ["O", "2i", 0.1114, 0.7488, 0.4788], ["O", "2i", 0.1228, 0.7109, 0.1175], ["O", "2i", 0.2734, 0.5417, 0.8378], ["O", "2i", 0.2941, 0.9166, 0.7273], ["O", "2i", 0.3292, 0.0838, 0.3535], ["O", "2i", 0.3486, 0.4492, 0.2611], ["O", "2i", 0.419, 0.8185, 0.2182], ["O", "2i", 0.4578, 0.7379, 0.5219], ["O", "2i", 0.4862, 0.7215, 0.9582]], "relaxed_in": "r²SCAN", "starting_structure": "a calculated one from the Materials Project"}, "ground_state": {"method": "r²SCAN", "program": "dft", "energy_above_hull_meV_per_atom": 0, "magnetic_order": "none"}, "notes_on_the_results": {"notes": ["The second strongest line, at 714 cm⁻¹, is 91% as strong as the strongest, so a small error could make them change places.", "The Born charges, as means over directions and each element's atoms, are 1.31 for Rb, 5.21 for Mo, 3.63 for As and −1.68 for O. A line's dipole needn't follow from the mean Born charges, since their principal values run from 0.96 to 1.66 for Rb, from 3.62 to 6.94 for Mo, from 2.48 to 4.73 for As and from −4.08 to −0.64 for O."]}, "run_times": {"this_property": ["r²SCAN DFPT Γ-point phonons, permittivity and Born charges with their ground state (28 atoms, 3×3×3 k-mesh, further k-points of its own for the field's response): 7 s on one H100 GPU."]}}